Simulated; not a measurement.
{"formula": "AsS2", "space_group": "P2_1", "property": "self-trapping of a carrier as a small polaron", "of": {"carrier": "electron"}, "method": {"name": "r²SCAN+rVV10 supercell at one k-point, searched from several distortions in PBEsol, with the carrier's self-interaction avoided by taking its energy from an orbital of the distorted, neutral cell and its forces from a run with a twentieth of it, and corrected for the cell's size", "program": "VASP 6.6.1, with our DFT code for the permittivities, and pydefect 0.10.1 for the correction", "known_error": "In 34 cases in oxides and halides, of which only three were free holes, it agreed with measurement on whether a carrier traps itself."}, "notes": ["A starting distortion around a single atom was calculated for As, and for no other element.", "The remaining notes are on the crystal's structure and ground state.", "The gap in r²SCAN+rVV10 is typically 20 to 30% too narrow, by our tests."], "caution": "The crystal's structure or ground state is in some doubt; see the notes after the results.", "values": {"trapping_energy_eV": 0.0}, "structure": {"cell": {"a": 7.154, "b": 10.007, "c": 7.922, "beta": 106.16}, "sites": [["As", "2a", 0.0355, 0, 0.3759], ["As", "2a", 0.1107, 0.5092, 0.1562], ["As", "2a", 0.2676, 0.2839, 0.9375], ["As", "2a", 0.4055, 0.2906, 0.4684], ["S", "2a", 0.0509, 0.2848, 0.6594], ["S", "2a", 0.0532, 0.2877, 0.1117], ["S", "2a", 0.237, 0.9742, 0.6592], ["S", "2a", 0.2693, 0.0007, 0.2194], ["S", "2a", 0.3186, 0.5054, 0.9783], ["S", "2a", 0.3191, 0.5065, 0.4359], ["S", "2a", 0.3616, 0.7885, 0.6858], ["S", "2a", 0.3957, 0.8154, 0.2457]], "relaxed_in": "r²SCAN+rVV10", "starting_structure": "a calculated one from the Materials Project"}, "ground_state": {"method": "r²SCAN+rVV10", "program": "our DFT code", "energy_above_hull_meV_per_atom": 18, "magnetic_order": "none"}, "notes_on_the_results": {"notes": ["The supercell has 72 atoms, and its images lie 10.0 Å apart. In that cell, at one mean-value k-point, away from Γ, VASP relaxed four starting distortions with PBEsol, and then with r²SCAN+rVV10 the two lowest that stayed localised and the likeliest that didn't. In r²SCAN+rVV10, at that k-point, the undistorted cell's lowest empty orbital is 55% on S and 45% on As, counting only what lies within spheres about the atoms, which would miss much of it if it is s-like. The electron's level is the energy of the lowest empty orbital of the distorted, neutral cell.", "A localised electron is only metastable, and costs 0.03 eV more than a free one at the conduction-band bottom. So the trapping energy is given as 0, though that cost is within this method's error. Its level lies 0.91 eV below that edge, and the distortion costs 0.94 eV.", "The carrier is shared by two S that were already bonded, and hold 31% of its orbital each. Their bond lengthens from 2.04 to 2.53 Å. The first S's bond to As, of 2.34 Å, shortens by 0.12 Å.", "These energies already include pydefect's correction for the cell's small size, mostly for the ions' polarisation beyond it. It lowers the electron's energy by 0.07 eV and deepens its level by 0.12 eV, but those parts depend on the supercell, and only the totals belong to the crystal. The correction uses a high-frequency permittivity of 6.7 to 8.1 by axis, and a static permittivity of 7.4 to 13.7 by axis.", "The remaining notes are on the crystal's structure and ground state.", "Only estimates put some other structures of this formula higher, so one may still be lower. They rest partly on a stored DFT result in ABINIT's r²SCAN, shifted by a fit to the scale of our DFT code's r²SCAN+rVV10, and partly on a structure that a learned potential relaxed, and DFT didn't."]}, "run_times": {"this_property": ["Our DFT code, r²SCAN single point (24 atoms, 20 k-points): 17 s on 4 vCPUs (AMD EPYC).", "Our DFT code, r²SCAN single point (24 atoms, 72 k-points): 19 s on 16 vCPUs (AMD EPYC).", "Our DFT code, r²SCAN single point with band energies (24 atoms, 20 k-points, bands at 69 k-points): 29 s on 16 vCPUs (AMD EPYC).", "Our DFT code, r²SCAN single point with band energies (24 atoms, 20 k-points, bands at 5 k-points): 25 s on 4 vCPUs (AMD EPYC).", "Our DFT code, r²SCAN DFPT Γ-point phonons, permittivity and Born charges with their ground state (24 atoms, 40 k-points, 40-point k-mesh for the density and further k-points of its own for the field's response): 3.9 min on 16 vCPUs (AMD EPYC).", "pydefect, finite-size charge corrections, 6 runs: 4 to 12 s each on 4 vCPUs, summing to 49 s."]}}